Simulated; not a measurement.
{"formula": "Co(C10H8N2)(C2O4)", "space_group": "C2", "property": "shifts of the vibrations at Γ with pressure", "method": {"name": "harmonic modes at Γ, from force constants by displacements in r²SCAN+rVV10, in cells with 2% less and more volume, with the shape and atoms relaxed, in the same magnetic order", "program": "The DFT code, with our own scripts for the modes and their slopes", "known_error": "We haven't tested a magnet's slopes against measurement, but in 14 insulators without moments, half of 62 measured slopes, all under 10 cm⁻¹ per GPa, were met within 0.4."}, "notes": ["A Grüneisen parameter is −d ln ν/d ln V, and a slope is that times the frequency over the bulk modulus, both at zero pressure and 0 K.", "In our tests, two codes' Grüneisen parameters differed by up to 0.15 for lines above 170 cm⁻¹, and mostly by up to 0.4 for those from 90 to 150, and none under 90 was compared. For a line near 90 cm⁻¹ that pressure softens fast, they were −5.9 and −4.4.", "Polar modes are taken at their transverse frequencies.", "The remaining notes are on the crystal's structure and ground state.", "Without a U, the gap in r²SCAN+rVV10 of a compound with moments on an open d shell can be several times too narrow.", "r²SCAN+rVV10 can choose the wrong magnetic order, or give one to a crystal that really has none."], "caution": "Some of these results are doubtful; see the notes after them.", "structure": {"cell": {"a": 15.517, "b": 5.387, "c": 10.79, "beta": 133.45}, "sites": [["N", "4c", 0.1863, 0, 0.187], ["H", "4c", 0.0835, 0.601, 0.7768], ["H", "4c", 0.0866, 0.4012, 0.3928], ["H", "4c", 0.1934, 0.9078, 0.3791], ["H", "4c", 0.1966, 0.093, 0.0122], ["Co", "2a", 0, 0.9991, 0], ["C", "4c", 0.001, 0.499, 0.0728], ["C", "4c", 0.0653, 0.5009, 0.5652], ["C", "4c", 0.1287, 0.554, 0.7361], ["C", "4c", 0.1305, 0.4478, 0.5225], ["C", "4c", 0.2468, 0.9497, 0.3509], ["C", "4c", 0.2485, 0.0512, 0.1456], ["O", "4c", 0.0021, 0.2917, 0.127], ["O", "4c", 0.0023, 0.7065, 0.1271]], "relaxed_in": "r²SCAN+rVV10", "starting_structure": "a measured one from the Crystallography Open Database"}, "values": {"highest_mode_slope_cm-1_per_GPa": 6.1, "highest_mode_gruneisen_parameter": 0.04, "least_gruneisen_parameter_of_modes_from_50_cm-1": -0.5, "modes": [{"frequency_cm-1": 67, "symmetry": "A", "allowed_in": "Raman and infrared", "gruneisen_parameter": -0.2, "slope_cm-1_per_GPa": -0.6, "kinetic_energy_and_motion": "C 61%, O 20%"}, {"frequency_cm-1": 70, "symmetry": "B", "allowed_in": "Raman and infrared", "gruneisen_parameter": -0.3, "slope_cm-1_per_GPa": -1.2, "kinetic_energy_and_motion": "C 67%; turns C₁₀H₈N₂ groups"}, {"frequency_cm-1": 70, "symmetry": "B", "allowed_in": "Raman and infrared", "gruneisen_parameter": -0.5, "slope_cm-1_per_GPa": -1.7, "kinetic_energy_and_motion": "C 65%; turns C₁₀H₈N₂ groups"}, {"frequency_cm-1": 82, "symmetry": "A", "allowed_in": "Raman and infrared", "gruneisen_parameter": 1.4, "slope_cm-1_per_GPa": 5.8, "kinetic_energy_and_motion": "C 79%, H 21%; bends C₁₀H₈N₂ groups"}, {"frequency_cm-1": 103, "symmetry": "A", "allowed_in": "Raman and infrared", "gruneisen_parameter": 0.9, "slope_cm-1_per_GPa": 4.7, "kinetic_energy_and_motion": "O 41%, C 39%"}, {"frequency_cm-1": 116, "symmetry": "B", "allowed_in": "Raman and infrared", "gruneisen_parameter": 1.5, "slope_cm-1_per_GPa": 8.8, "kinetic_energy_and_motion": "C 56%, Co 20%, O 18%"}, {"frequency_cm-1": 174, "symmetry": "B", "allowed_in": "Raman and infrared", "gruneisen_parameter": 0.95, "slope_cm-1_per_GPa": 8.2, "kinetic_energy_and_motion": "O 47%, C 43%; shifts C₂O₄ groups"}, {"frequency_cm-1": 176, "symmetry": "A", "allowed_in": "Raman and infrared", "gruneisen_parameter": 1.13, "slope_cm-1_per_GPa": 10.0, "kinetic_energy_and_motion": "O 44%, C 37%, N 15%"}, {"frequency_cm-1": 188, "symmetry": "B", "allowed_in": "Raman and infrared", "gruneisen_parameter": 0.67, "slope_cm-1_per_GPa": 6.3, "kinetic_energy_and_motion": "O 57%, C 31%"}, {"frequency_cm-1": 189, "symmetry": "A", "allowed_in": "Raman and infrared", "gruneisen_parameter": -0.12, "slope_cm-1_per_GPa": -1.1, "kinetic_energy_and_motion": "O 44%, C 30%, N 20%"}, {"frequency_cm-1": 208, "symmetry": "A", "allowed_in": "Raman and infrared", "gruneisen_parameter": 0.15, "slope_cm-1_per_GPa": 1.5, "kinetic_energy_and_motion": "O 64%, C 20%; bends C₂O₄ groups"}, {"frequency_cm-1": 220, "symmetry": "B", "allowed_in": "Raman and infrared", "gruneisen_parameter": 0.49, "slope_cm-1_per_GPa": 5.4, "kinetic_energy_and_motion": "C 41%, O 32%"}, {"frequency_cm-1": 229, "symmetry": "B", "allowed_in": "Raman and infrared", "gruneisen_parameter": 0.65, "slope_cm-1_per_GPa": 7.4, "kinetic_energy_and_motion": "Co 63%, C 25%"}, {"frequency_cm-1": 264, "symmetry": "B", "allowed_in": "Raman and infrared", "gruneisen_parameter": 0.62, "slope_cm-1_per_GPa": 8.1, "kinetic_energy_and_motion": "Co 64%, C 19%"}, {"frequency_cm-1": 273, "symmetry": "B", "allowed_in": "Raman and infrared", "gruneisen_parameter": 1.9, "slope_cm-1_per_GPa": 26.0, "kinetic_energy_and_motion": "O 92%; turns C₂O₄ groups"}, {"frequency_cm-1": 299, "symmetry": "B", "allowed_in": "Raman and infrared", "gruneisen_parameter": -0.01, "slope_cm-1_per_GPa": -0.2, "kinetic_energy_and_motion": "C 53%, N 32%; bends C₁₀H₈N₂ groups"}, {"frequency_cm-1": 326, "symmetry": "A", "allowed_in": "Raman and infrared", "gruneisen_parameter": 0.72, "slope_cm-1_per_GPa": 11.8, "kinetic_energy_and_motion": "Co 56%, O 31%"}, {"frequency_cm-1": 364, "symmetry": "A", "allowed_in": "Raman and infrared", "gruneisen_parameter": 0.21, "slope_cm-1_per_GPa": 3.7, "kinetic_energy_and_motion": "C 66%, N 26%; bends C₁₀H₈N₂ groups"}, {"frequency_cm-1": 394, "symmetry": "B", "allowed_in": "Raman and infrared", "gruneisen_parameter": -0.02, "slope_cm-1_per_GPa": -0.5, "kinetic_energy_and_motion": "C 69%, H 31%; bends C₁₀H₈N₂ groups"}, {"frequency_cm-1": 402, "symmetry": "A", "allowed_in": "Raman and infrared", "gruneisen_parameter": 0.42, "slope_cm-1_per_GPa": 8.4, "kinetic_energy_and_motion": "O 58%, C 25%; stretches Co–O"}, {"frequency_cm-1": 403, "symmetry": "A", "allowed_in": "Raman and infrared", "gruneisen_parameter": 0.06, "slope_cm-1_per_GPa": 1.2, "kinetic_energy_and_motion": "C 69%, H 29%; bends C₁₀H₈N₂ groups"}, {"frequency_cm-1": 417, "symmetry": "A", "allowed_in": "Raman and infrared", "gruneisen_parameter": 0.21, "slope_cm-1_per_GPa": 4.3, "kinetic_energy_and_motion": "C 46%, O 34%; bends C₁₀H₈N₂ groups"}, {"frequency_cm-1": 461, "symmetry": "B", "allowed_in": "Raman and infrared", "gruneisen_parameter": -0.14, "slope_cm-1_per_GPa": -3.3, "kinetic_energy_and_motion": "C 70%, O 30%; bends C₂O₄ groups"}, {"frequency_cm-1": 506, "symmetry": "A", "allowed_in": "Raman and infrared", "gruneisen_parameter": 0.21, "slope_cm-1_per_GPa": 5.4, "kinetic_energy_and_motion": "C 59%, N 20%, H 18%; bends C₁₀H₈N₂ groups"}, {"frequency_cm-1": 507, "symmetry": "A", "allowed_in": "Raman and infrared", "gruneisen_parameter": 0.34, "slope_cm-1_per_GPa": 8.7, "kinetic_energy_and_motion": "O 86%; bends C₂O₄ groups"}, {"frequency_cm-1": 588, "symmetry": "B", "allowed_in": "Raman and infrared", "gruneisen_parameter": 0.06, "slope_cm-1_per_GPa": 1.8, "kinetic_energy_and_motion": "O 78%, C 19%; bends C₂O₄ groups"}, {"frequency_cm-1": 590, "symmetry": "B", "allowed_in": "Raman and infrared", "gruneisen_parameter": 0.02, "slope_cm-1_per_GPa": 0.6, "kinetic_energy_and_motion": "C 49%, H 26%, N 20%; bends C₁₀H₈N₂ groups"}, {"frequency_cm-1": 645, "symmetry": "B", "allowed_in": "Raman and infrared", "gruneisen_parameter": 0.09, "slope_cm-1_per_GPa": 3.0, "kinetic_energy_and_motion": "C 67%, N 28%; bends C₁₀H₈N₂ groups"}, {"frequency_cm-1": 669, "symmetry": "A", "allowed_in": "Raman and infrared", "gruneisen_parameter": 0.06, "slope_cm-1_per_GPa": 1.9, "kinetic_energy_and_motion": "C 90%; bends C₁₀H₈N₂ groups"}, {"frequency_cm-1": 686, "symmetry": "B", "allowed_in": "Raman and infrared", "gruneisen_parameter": 0.05, "slope_cm-1_per_GPa": 1.6, "kinetic_energy_and_motion": "C 90%; bends C₁₀H₈N₂ groups"}, {"frequency_cm-1": 758, "symmetry": "A", "allowed_in": "Raman and infrared", "gruneisen_parameter": 0.03, "slope_cm-1_per_GPa": 1.1, "kinetic_energy_and_motion": "C 65%, N 19%, H 16%; bends C₁₀H₈N₂ groups"}, {"frequency_cm-1": 773, "symmetry": "B", "allowed_in": "Raman and infrared", "gruneisen_parameter": 0.06, "slope_cm-1_per_GPa": 2.4, "kinetic_energy_and_motion": "C 57%, H 23%, N 17%; bends C₁₀H₈N₂ groups"}, {"frequency_cm-1": 785, "symmetry": "A", "allowed_in": "Raman and infrared", "gruneisen_parameter": 0.1, "slope_cm-1_per_GPa": 3.9, "kinetic_energy_and_motion": "C 74%, N 17%"}, {"frequency_cm-1": 795, "symmetry": "B", "allowed_in": "Raman and infrared", "gruneisen_parameter": 0.15, "slope_cm-1_per_GPa": 6.1, "kinetic_energy_and_motion": "O 71%, C 27%; bends C₂O₄ groups"}, {"frequency_cm-1": 839, "symmetry": "A", "allowed_in": "Raman and infrared", "gruneisen_parameter": 0.09, "slope_cm-1_per_GPa": 3.6, "kinetic_energy_and_motion": "H 73%, C 23%; bends C₁₀H₈N₂ groups"}, {"frequency_cm-1": 851, "symmetry": "A", "allowed_in": "Raman and infrared", "gruneisen_parameter": -0.02, "slope_cm-1_per_GPa": -0.8, "kinetic_energy_and_motion": "C 87%; bends C₂O₄ groups"}, {"frequency_cm-1": 891, "symmetry": "B", "allowed_in": "Raman and infrared", "gruneisen_parameter": 0.09, "slope_cm-1_per_GPa": 4.1, "kinetic_energy_and_motion": "H 61%, C 38%; bends C₁₀H₈N₂ groups"}, {"frequency_cm-1": 896, "symmetry": "A", "allowed_in": "Raman and infrared", "gruneisen_parameter": 0.12, "slope_cm-1_per_GPa": 5.2, "kinetic_energy_and_motion": "H 43%, O 34%, C 23%"}, {"frequency_cm-1": 908, "symmetry": "A", "allowed_in": "Raman and infrared", "gruneisen_parameter": 0.18, "slope_cm-1_per_GPa": 8.0, "kinetic_energy_and_motion": "O 40%, H 37%, C 23%"}, {"frequency_cm-1": 915, "symmetry": "B", "allowed_in": "Raman and infrared", "gruneisen_parameter": 0.14, "slope_cm-1_per_GPa": 6.4, "kinetic_energy_and_motion": "H 80%, C 20%; bends C₁₀H₈N₂ groups"}, {"frequency_cm-1": 1005, "symmetry": "B", "allowed_in": "Raman and infrared", "gruneisen_parameter": 0.13, "slope_cm-1_per_GPa": 6.3, "kinetic_energy_and_motion": "H 74%, C 26%; bends C₁₀H₈N₂ groups"}, {"frequency_cm-1": 1007, "symmetry": "A", "allowed_in": "Raman and infrared", "gruneisen_parameter": 0.1, "slope_cm-1_per_GPa": 5.2, "kinetic_energy_and_motion": "H 78%, C 22%; bends C₁₀H₈N₂ groups"}, {"frequency_cm-1": 1011, "symmetry": "B", "allowed_in": "Raman and infrared", "gruneisen_parameter": 0.07, "slope_cm-1_per_GPa": 3.4, "kinetic_energy_and_motion": "H 68%, C 31%; bends C₁₀H₈N₂ groups"}, {"frequency_cm-1": 1016, "symmetry": "A", "allowed_in": "Raman and infrared", "gruneisen_parameter": 0.1, "slope_cm-1_per_GPa": 5.1, "kinetic_energy_and_motion": "H 60%, C 34%; bends C₁₀H₈N₂ groups"}, {"frequency_cm-1": 1026, "symmetry": "B", "allowed_in": "Raman and infrared", "gruneisen_parameter": 0.12, "slope_cm-1_per_GPa": 6.0, "kinetic_energy_and_motion": "C 61%, N 33%; stretches C–C symmetrically"}, {"frequency_cm-1": 1038, "symmetry": "A", "allowed_in": "Raman and infrared", "gruneisen_parameter": 0.11, "slope_cm-1_per_GPa": 5.8, "kinetic_energy_and_motion": "C 50%, N 34%, H 15%"}, {"frequency_cm-1": 1063, "symmetry": "B", "allowed_in": "Raman and infrared", "gruneisen_parameter": 0.04, "slope_cm-1_per_GPa": 1.9, "kinetic_energy_and_motion": "C 85%; bends C₁₀H₈N₂ groups"}, {"frequency_cm-1": 1098, "symmetry": "B", "allowed_in": "Raman and infrared", "gruneisen_parameter": 0.07, "slope_cm-1_per_GPa": 3.7, "kinetic_energy_and_motion": "H 51%, C 39%"}, {"frequency_cm-1": 1103, "symmetry": "A", "allowed_in": "Raman and infrared", "gruneisen_parameter": 0.01, "slope_cm-1_per_GPa": 0.8, "kinetic_energy_and_motion": "C 57%, H 36%"}, {"frequency_cm-1": 1134, "symmetry": "A", "allowed_in": "Raman and infrared", "gruneisen_parameter": 0.06, "slope_cm-1_per_GPa": 3.2, "kinetic_energy_and_motion": "H 65%, C 28%; bends C₁₀H₈N₂ groups"}, {"frequency_cm-1": 1140, "symmetry": "B", "allowed_in": "Raman and infrared", "gruneisen_parameter": 0.0, "slope_cm-1_per_GPa": 0.0, "kinetic_energy_and_motion": "H 52%, C 38%"}, {"frequency_cm-1": 1244, "symmetry": "B", "allowed_in": "Raman and infrared", "gruneisen_parameter": 0.03, "slope_cm-1_per_GPa": 1.9, "kinetic_energy_and_motion": "H 81%, C 19%; bends C₁₀H₈N₂ groups"}, {"frequency_cm-1": 1257, "symmetry": "A", "allowed_in": "Raman and infrared", "gruneisen_parameter": -0.01, "slope_cm-1_per_GPa": -0.5, "kinetic_energy_and_motion": "H 81%, C 19%; bends C₁₀H₈N₂ groups"}, {"frequency_cm-1": 1295, "symmetry": "B", "allowed_in": "Raman and infrared", "gruneisen_parameter": 0.1, "slope_cm-1_per_GPa": 6.5, "kinetic_energy_and_motion": "C 66%, H 17%, N 17%"}, {"frequency_cm-1": 1307, "symmetry": "A", "allowed_in": "Raman and infrared", "gruneisen_parameter": 0.11, "slope_cm-1_per_GPa": 7.5, "kinetic_energy_and_motion": "C 67%, N 32%; stretches C–N antisymmetrically"}, {"frequency_cm-1": 1318, "symmetry": "A", "allowed_in": "Raman and infrared", "gruneisen_parameter": 0.12, "slope_cm-1_per_GPa": 7.6, "kinetic_energy_and_motion": "C 75%, H 24%; stretches C–C"}, {"frequency_cm-1": 1349, "symmetry": "B", "allowed_in": "Raman and infrared", "gruneisen_parameter": 0.11, "slope_cm-1_per_GPa": 7.6, "kinetic_energy_and_motion": "O 55%, C 44%; stretches C–O symmetrically"}, {"frequency_cm-1": 1364, "symmetry": "B", "allowed_in": "Raman and infrared", "gruneisen_parameter": 0.03, "slope_cm-1_per_GPa": 2.2, "kinetic_energy_and_motion": "H 65%, N 18%, C 17%; bends C₁₀H₈N₂ groups"}, {"frequency_cm-1": 1373, "symmetry": "A", "allowed_in": "Raman and infrared", "gruneisen_parameter": 0.04, "slope_cm-1_per_GPa": 2.6, "kinetic_energy_and_motion": "H 77%, C 19%; bends C₁₀H₈N₂ groups"}, {"frequency_cm-1": 1442, "symmetry": "A", "allowed_in": "Raman and infrared", "gruneisen_parameter": 0.09, "slope_cm-1_per_GPa": 6.7, "kinetic_energy_and_motion": "C 63%, O 37%; stretches C–O symmetrically"}, {"frequency_cm-1": 1446, "symmetry": "B", "allowed_in": "Raman and infrared", "gruneisen_parameter": 0.05, "slope_cm-1_per_GPa": 3.9, "kinetic_energy_and_motion": "C 53%, H 44%"}, {"frequency_cm-1": 1458, "symmetry": "A", "allowed_in": "Raman and infrared", "gruneisen_parameter": 0.05, "slope_cm-1_per_GPa": 3.6, "kinetic_energy_and_motion": "C 53%, H 38%; stretches C–C"}, {"frequency_cm-1": 1519, "symmetry": "B", "allowed_in": "Raman and infrared", "gruneisen_parameter": 0.03, "slope_cm-1_per_GPa": 2.2, "kinetic_energy_and_motion": "H 49%, C 46%"}, {"frequency_cm-1": 1544, "symmetry": "A", "allowed_in": "Raman and infrared", "gruneisen_parameter": 0.03, "slope_cm-1_per_GPa": 2.0, "kinetic_energy_and_motion": "C 54%, H 40%"}, {"frequency_cm-1": 1559, "symmetry": "B", "allowed_in": "Raman and infrared", "gruneisen_parameter": 0.05, "slope_cm-1_per_GPa": 4.0, "kinetic_energy_and_motion": "C 72%, N 16%"}, {"frequency_cm-1": 1589, "symmetry": "A", "allowed_in": "Raman and infrared", "gruneisen_parameter": 0.04, "slope_cm-1_per_GPa": 3.5, "kinetic_energy_and_motion": "C 82%; stretches C–C"}, {"frequency_cm-1": 1613, "symmetry": "B", "allowed_in": "Raman and infrared", "gruneisen_parameter": 0.1, "slope_cm-1_per_GPa": 8.1, "kinetic_energy_and_motion": "C 76%, O 23%; stretches C–O antisymmetrically"}, {"frequency_cm-1": 1619, "symmetry": "A", "allowed_in": "Raman and infrared", "gruneisen_parameter": 0.11, "slope_cm-1_per_GPa": 8.6, "kinetic_energy_and_motion": "C 71%, O 29%; stretches C–O antisymmetrically"}, {"frequency_cm-1": 1636, "symmetry": "A", "allowed_in": "Raman and infrared", "gruneisen_parameter": 0.07, "slope_cm-1_per_GPa": 5.8, "kinetic_energy_and_motion": "C 83%; stretches C–C antisymmetrically"}, {"frequency_cm-1": 1639, "symmetry": "B", "allowed_in": "Raman and infrared", "gruneisen_parameter": 0.06, "slope_cm-1_per_GPa": 4.8, "kinetic_energy_and_motion": "C 84%; stretches C–C antisymmetrically"}, {"frequency_cm-1": 3157, "symmetry": "B", "allowed_in": "Raman and infrared", "gruneisen_parameter": 0.01, "slope_cm-1_per_GPa": 1.7, "kinetic_energy_and_motion": "H 92%; stretches C–H"}, {"frequency_cm-1": 3159, "symmetry": "A", "allowed_in": "Raman and infrared", "gruneisen_parameter": 0.01, "slope_cm-1_per_GPa": 2.0, "kinetic_energy_and_motion": "H 92%; stretches C–H"}, {"frequency_cm-1": 3162, "symmetry": "B", "allowed_in": "Raman and infrared", "gruneisen_parameter": 0.03, "slope_cm-1_per_GPa": 4.1, "kinetic_energy_and_motion": "H 92%; stretches C–H"}, {"frequency_cm-1": 3165, "symmetry": "A", "allowed_in": "Raman and infrared", "gruneisen_parameter": 0.03, "slope_cm-1_per_GPa": 4.4, "kinetic_energy_and_motion": "H 92%; stretches C–H"}, {"frequency_cm-1": 3172, "symmetry": "A", "allowed_in": "Raman and infrared", "gruneisen_parameter": 0.03, "slope_cm-1_per_GPa": 5.4, "kinetic_energy_and_motion": "H 91%; stretches C–H"}, {"frequency_cm-1": 3173, "symmetry": "B", "allowed_in": "Raman and infrared", "gruneisen_parameter": 0.03, "slope_cm-1_per_GPa": 4.9, "kinetic_energy_and_motion": "H 91%; stretches C–H"}, {"frequency_cm-1": 3176, "symmetry": "B", "allowed_in": "Raman and infrared", "gruneisen_parameter": 0.04, "slope_cm-1_per_GPa": 5.9, "kinetic_energy_and_motion": "H 91%; stretches C–H"}, {"frequency_cm-1": 3178, "symmetry": "A", "allowed_in": "Raman and infrared", "gruneisen_parameter": 0.04, "slope_cm-1_per_GPa": 6.1, "kinetic_energy_and_motion": "H 91%; stretches C–H"}], "bulk_modulus_GPa": 20, "percent_change_of_axes_for_1_percent_of_volume": {"a": 0.37, "b": 0.22, "c": 0.69}}, "ground_state": {"method": "r²SCAN+rVV10", "program": "dft", "energy_above_hull_meV_per_atom": 207, "magnetic_order": "antiferromagnetic"}, "notes_on_the_results": {"notes": ["In its harmonic spectrum, by frozen waves, a mode at Γ or on the zone's boundary is too soft, beside the calculation's noise, to be sure of its frequency or that it's real.", "The remaining notes are on the crystal's structure and ground state.", "The crystal's structure is within 0.1 Å of space group I222.", "The crystal's relaxation began in space group Imm2 with 27 atoms in the primitive cell, and didn't keep that symmetry."]}, "run_times": {"this_property": ["r²SCAN+rVV10 relaxation in a fixed cell, 7 runs (54 atoms, 80 k-points, spin-polarised): from 1.7 min (2 steps) to 3.7 min (7 steps) on 16 vCPUs (AMD EPYC), summing to 19 min.", "r²SCAN+rVV10 finite-difference Γ-point phonons with their ground state, 3 runs (54 atoms, 40 k-points, spin-polarised): 47 min to 1.9 h each on 16 vCPUs, summing to 4.1 h.", "Together these used 71 vCPU-hours."]}}